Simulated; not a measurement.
{"formula": "Ag3PtRh3O8", "space_group": "C2/m", "property": "band gap", "method": {"name": "HSE06, without phonons or spin–orbit coupling, but for the values that name the coupling", "program": "dft", "known_error": "In our tests on 13 compounds of Ru, Rh or Os without moments, to which it gave under 2.3 eV, HSE06's gap was always wider than the measured one, by 0.35 eV on average."}, "notes": ["HSE06's band edges were sought on its k-mesh, at points where the ground state's bands lie at or near their edges, and where its own levels pointed to a narrower gap. So a place that symmetry doesn't fix is usually taken from those bands, and is only rough.", "The change that spin–orbit coupling makes to the gap is from HSE06 made self-consistent with it.", "Coordinates of k are in the reciprocal axes of the conventional cell."], "values": {"band_gap_eV": 2.1, "gap_type": "indirect", "valence_top_at": "zone-boundary point k = (1, 0, 0)", "conduction_bottom_at": "near k = (0.35, 0.41, −0.11)", "least_direct_gap_eV": 2.26, "least_direct_gap_at": "near k = (0.24, 0.46, −0.08)", "band_gap_with_spin_orbit_eV": 2.15, "least_direct_gap_with_spin_orbit_eV": 2.3}, "structure": {"cell": {"a": 10.671, "b": 6.165, "c": 7.183, "beta": 120.31}, "sites": [["Ag", "2a", 0, 0, 0], ["Ag", "4e", 0.25, 0.25, 0], ["Pt", "2d", 0, 0.5, 0.5], ["Rh", "2c", 0, 0, 0.5], ["Rh", "4f", 0.25, 0.25, 0.5], ["O", "4i", 0.1114, 0, 0.3373], ["O", "4i", 0.3887, 0, 0.6607], ["O", "8j", 0.1372, 0.2518, 0.6609]], "relaxed_in": "r²SCAN", "starting_structure": "a calculated one from the Alexandria database"}, "ground_state": {"method": "r²SCAN", "program": "dft", "energy_above_hull_meV_per_atom": 49, "band_gap_eV": 0.82, "band_gap_with_spin_orbit_eV": 0.85, "magnetic_order": "none"}, "run_times": {"this_property": ["HSE06 single point with band energies, 2 runs (15 atoms): 16 s (3×3×3 k-mesh, bands at 4 k-points) and 48 s (84 k-points, bands at 10 k-points) on 16 vCPUs (AMD EPYC).", "HSE06+SOC single point with band energies (15 atoms, 3×3×3 k-mesh, bands at 4 k-points): 76 s on 32 vCPUs (AMD EPYC).", "Together these used 58 vCPU-minutes."]}}